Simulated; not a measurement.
{"formula": "Ca2NiRuGe2", "space_group": "P-4m2", "property": "optical response and colour of a metal", "method": {"name": "r²SCAN", "program": "dft", "known_error": "In our tests on 21 metals, its reflectance near 633 nm missed the measured one by 4 percentage points in the median, but by 19 to 28 in copper, TiN and AuAl₂, and in an earlier test by 38 in VN."}, "notes": ["The spectrum is that of independent particles, without local fields or spin–orbit coupling. The free electrons' damping isn't calculated, but taken as 0.1 eV. The transitions between bands are smeared by 0.1 eV, and their lifetimes, which would smooth peaks and dips, are left out.", "A reflectance is a flat surface's at normal incidence, and the colour is that of its mirror reflection in daylight. They and ε are means over polarisations. The film is free-standing and has that mean ε, and the sunlight is AM1.5G. The sphere is far smaller than the wavelength, and a value for a range is a mean over photon energy. The dip is the lowest clear local minimum from 390 to 750 nm, and its place is only rough.", "The lowest plasmon is taken as the first energy at which ε₁ rises through zero with an ε₂ under 2, or under 5 if that zero is sharp. The strongest peak of energy loss can lie far higher. Over 8 eV ε₁ often grazes zero, so the plasmon can be many eV wide, and another zero could have counted. Its energy hasn't been tested against measurement."], "structure": {"cell": {"a": 4.112, "c": 6.935}, "sites": [["Ca", "2g", 0, 0.5, 0.3238], ["Ni", "1a", 0, 0, 0], ["Ru", "1b", 0.5, 0.5, 0], ["Ge", "2g", 0, 0.5, 0.8055]], "relaxed_in": "r²SCAN", "starting_structure": "a calculated one from the Open Quantum Materials Database"}, "values": {"unscreened_plasma_energy_of_free_electrons_eV": 3.33, "least_unscreened_plasma_energy_over_polarisations_eV": 3.18, "polarisation_of_plasmon_and_onset": "none, as they are those of the mean ε", "lowest_plasmon_eV": 14.33, "interband_onset_eV": null, "reflectance_percent": {"450 nm": 40, "550 nm": 45, "633 nm": 50, "650 nm": 51}, "permittivity_at_633_nm": {"ε1": -1.9, "ε2": 14}, "dip_in_reflectance": {"wavelength_nm": 470, "reflectance_percent": 39}, "interband_ε2": {"0.5 eV": 26, "0.75 eV": 21, "1 eV": 26, "1.25 eV": 22, "1.5 eV": 25, "2 eV": 14, "3 eV": 8.8, "5 eV": 5.2}, "plasmonic_quality_−ε1/ε2_at_633_nm": 0.13, "colour_CIELAB": {"L*": 73, "a*": 4, "b*": 6, "C*": 7}, "sunlight_absorbed_by_an_opaque_piece_percent": 49, "daylight_through_a_10_nm_film_percent": 36, "width_of_hyperbolic_range_eV": 0.0, "absorption_of_a_small_sphere_in_water_um2_per_um3": {"400 to 700 nm": 20, "700 to 1350 nm": 6.1}, "mean_interband_ε2_from_800_to_2500_nm": 23}, "ground_state": {"method": "r²SCAN", "program": "dft", "energy_above_hull_meV_per_atom": 27, "magnetic_order": "none"}, "notes_on_the_results": {"notes": ["The free electrons' plasma energy is 3.33 eV (3.4 across c and 3.2 along c). The mean ε₁ first rises through zero at 0.67 eV, but with an ε₂ of 22 that is too damped to count as a plasmon. The lowest zero that is sharp, or has little loss, is the plasmon at 14.33 eV.", "Up to 8 eV, the mean ε₂ of the transitions between bands has local peaks of 28 at 0.4 eV, 28 at 1.4 eV, 5.5 at 6.0 eV and 6.4 at 7.2 eV. It is already over 1 at 0.3 eV, the lowest energy that is looked at, so no onset is given. A clear window, in which it stays under 1 just above the plasmon, is looked for only where the plasmon lies under 5 eV.", "At 633 nm, depending on the polarisation, it reflects 53% across c and 46% along c, a contrast of 7 points.", "Between 0.5 and 5 eV, a small sphere of it in water absorbs with its most prominent peak at 2.36 eV, where its cross-section for each volume is 22 μm² per μm³ and ε is 0.39 + 5.3i for the polarisation that absorbs most. By 5 eV that cross-section has risen further, to 69. The sphere's plasmon needs ε₁ near −3.5 and a small ε₂.", "From 2.31 eV to 4.54 eV, ε₁ is negative for one polarisation and positive for another, and that is the widest of several such stretches. But to count as hyperbolic it has to be larger in size than ε₂ in both, and no such range is 0.05 eV wide. Within that stretch it comes nearest at 3.48 eV, where ε is −3.3 + 6.8i across c and 5.7 + 7.7i along c."]}, "run_times": {"this_property": ["r²SCAN single point with independent-particle optics (6 atoms, 512 k-points, 97 bands, k·p interpolation between the k-points): 74 s on 4 vCPUs (AMD EPYC)."]}}